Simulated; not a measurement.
{"series": "Ions by the loss of L from GeF4L (L neutral), in the gas", "what_changes": "the ligand L", "about": "These values are gathered from the members' own records, and the series may have further members that aren't given here. A pair of members is compared in the methods that have both. The methods disagree on it if two put it in opposite orders, each by more than any stated margin, and it's otherwise too close to tell if one is within that margin. Signs are counted likewise. A percentage is null where the mean size is within the margin. Agreement between methods doesn't show that they're right.", "quantities": [{"quantity": "the threshold at 0 K of dissociative ionisation, in eV", "methods_and_checks": ["A threshold is the least energy that an electron has to bring for the parts at rest, with no barrier or resonance calculated, and a negative one means that the step gives out energy. Single points in PySCF, in a triple-zeta basis with diffuse functions (quadruple zeta for CCSD(T)), on ωB97X-D3(BJ) structures, with a shared spin–orbit shift and, unless the value is vertical, zero-point energy. A member may never have been made. Each ion has the lowest form that any start reached. Other isomers weren't searched for, and may lie lower. The check that follows covers only the members that are marked as within it. On 16 measured thresholds of dissociative ionisation (of halomethanes, three hydrides and three carbonyls), ωB97M-V is off by a mean of 0.25 eV (2.1%), which passes the limit of 3% that was set beforehand, as do its trends."], "members": [{"member": "e⁻ + GeF4(PH3) → GeF4⁺ + PH3 + 2 e⁻ (L = PH3, phosphine)", "ωB97M-V": 14.76, "PBE0-D3(BJ)": 14.67, "r²SCAN-D4": 14.46, "B2GP-PLYP-D3(BJ)": 15.03, "CCSD(T)": 15.08}, {"member": "e⁻ + GeF4(PMe3) → GeF4⁺ + PMe3 + 2 e⁻ (L = PMe3, trimethylphosphine)", "ωB97M-V": 15.53, "PBE0-D3(BJ)": 15.47, "r²SCAN-D4": 15.29, "B2GP-PLYP-D3(BJ)": 15.81}, {"member": "e⁻ + GeF4(NH3) → GeF4⁺ + NH3 + 2 e⁻ (L = NH3, ammine)", "ωB97M-V": 15.41, "PBE0-D3(BJ)": 15.25, "r²SCAN-D4": 15.08, "B2GP-PLYP-D3(BJ)": 15.63, "CCSD(T)": 15.74}, {"member": "e⁻ + GeF4(NHMe2) → GeF4⁺ + HNMe2 + 2 e⁻ (L = NHMe2, dimethylamine)", "ωB97M-V": 15.68, "PBE0-D3(BJ)": 15.48, "r²SCAN-D4": 15.34, "B2GP-PLYP-D3(BJ)": 15.92}, {"member": "e⁻ + GeF4(NMe3) → GeF4⁺ + NMe3 + 2 e⁻ (L = NMe3, trimethylamine)", "ωB97M-V": 15.69, "PBE0-D3(BJ)": 15.45, "r²SCAN-D4": 15.33, "B2GP-PLYP-D3(BJ)": 15.94}, {"member": "e⁻ + GeF4(py) → GeF4⁺ + pyridine + 2 e⁻ (L = py, pyridine)", "ωB97M-V": 15.5, "PBE0-D3(BJ)": 15.32, "r²SCAN-D4": 15.18, "B2GP-PLYP-D3(BJ)": 15.75}, {"member": "e⁻ + GeF4(NCMe) → GeF4⁺ + MeCN + 2 e⁻ (L = NCMe, acetonitrile)", "ωB97M-V": 15.02, "PBE0-D3(BJ)": 14.84, "r²SCAN-D4": 14.65, "B2GP-PLYP-D3(BJ)": 15.25}, {"member": "e⁻ + GeF4(OH2) → GeF4⁺ + H2O + 2 e⁻ (L = OH2, aqua)", "ωB97M-V": 15.0, "PBE0-D3(BJ)": 14.8, "r²SCAN-D4": 14.65, "B2GP-PLYP-D3(BJ)": 15.19, "CCSD(T)": 15.32}, {"member": "e⁻ + GeF4(OMe2) → GeF4⁺ + Me2O + 2 e⁻ (L = OMe2, dimethyl ether)", "ωB97M-V": 15.17, "PBE0-D3(BJ)": 14.92, "r²SCAN-D4": 14.8, "B2GP-PLYP-D3(BJ)": 15.4}, {"member": "e⁻ + GeF4(thf) → GeF4⁺ + THF + 2 e⁻ (L = thf, tetrahydrofuran)", "ωB97M-V": 15.32, "PBE0-D3(BJ)": 15.06, "r²SCAN-D4": 14.95, "B2GP-PLYP-D3(BJ)": 15.55}, {"member": "e⁻ + GeF4(SMe2) → GeF4⁺ + Me2S + 2 e⁻ (L = SMe2, dimethyl sulfide)", "ωB97M-V": 15.16, "PBE0-D3(BJ)": 15.04, "r²SCAN-D4": 14.88, "B2GP-PLYP-D3(BJ)": 15.4}], "agreement": {"margin": 0.05, "all methods": {"on_each_member's_sign": {"agree": 11, "disagree": 0}, "on_each_pair's_order": {"agree": 48, "disagree": 0, "too_close_to_tell": 7}}, "PBE0-D3(BJ) against ωB97M-V": {"on_each_member's_sign": {"agree": 11, "disagree": 0}, "on_each_pair's_order": {"agree": 48, "disagree": 0, "too_close_to_tell": 7}, "mean_difference": -0.176, "mean_absolute_difference_as_percent_of_the_mean_size": 1.2, "mean_absolute_difference_in_changes_between_members_as_percent_of_their_mean_size": 21.4}, "r²SCAN-D4 against ωB97M-V": {"on_each_member's_sign": {"agree": 11, "disagree": 0}, "on_each_pair's_order": {"agree": 49, "disagree": 0, "too_close_to_tell": 6}, "mean_difference": -0.33, "mean_absolute_difference_as_percent_of_the_mean_size": 2.2, "mean_absolute_difference_in_changes_between_members_as_percent_of_their_mean_size": 13.4}, "B2GP-PLYP-D3(BJ) against ωB97M-V": {"on_each_member's_sign": {"agree": 11, "disagree": 0}, "on_each_pair's_order": {"agree": 51, "disagree": 0, "too_close_to_tell": 4}, "mean_difference": 0.239, "mean_absolute_difference_as_percent_of_the_mean_size": 1.6, "mean_absolute_difference_in_changes_between_members_as_percent_of_their_mean_size": 7.7}, "CCSD(T) against ωB97M-V": {"on_each_member's_sign": {"agree": 3, "disagree": 0}, "on_each_pair's_order": {"agree": 3, "disagree": 0}, "mean_difference": 0.323, "mean_absolute_difference_as_percent_of_the_mean_size": 2.1, "mean_absolute_difference_in_changes_between_members_as_percent_of_their_mean_size": 1.5}}}, {"quantity": "the threshold at 0 K of dissociative attachment, with the electron on what remains, in eV", "methods_and_checks": ["A threshold is the least energy that an electron has to bring for the parts at rest, with no barrier or resonance calculated, and a negative one means that the step gives out energy. Single points in PySCF, in a triple-zeta basis with diffuse functions (quadruple zeta for CCSD(T)), on ωB97X-D3(BJ) structures, with a shared spin–orbit shift and, unless the value is vertical, zero-point energy. A member may never have been made. Each ion has the lowest form that any start reached. Other isomers weren't searched for, and may lie lower. Thresholds of attachment aren't checked against measurements."], "members": [{"member": "e⁻ + GeF4(PH3) → GeF4⁻ + PH3 (L = PH3, phosphine)", "ωB97M-V": -1.43, "PBE0-D3(BJ)": -1.35, "r²SCAN-D4": -1.4, "B2GP-PLYP-D3(BJ)": -1.27, "CCSD(T)": -1.23}, {"member": "e⁻ + GeF4(PMe3) → GeF4⁻ + PMe3 (L = PMe3, trimethylphosphine)", "ωB97M-V": -0.66, "PBE0-D3(BJ)": -0.55, "r²SCAN-D4": -0.57, "B2GP-PLYP-D3(BJ)": -0.49}, {"member": "e⁻ + GeF4(NH3) → GeF4⁻ + NH3 (L = NH3, ammine)", "ωB97M-V": -0.78, "PBE0-D3(BJ)": -0.77, "r²SCAN-D4": -0.78, "B2GP-PLYP-D3(BJ)": -0.67, "CCSD(T)": -0.56}, {"member": "e⁻ + GeF4(NHMe2) → GeF4⁻ + HNMe2 (L = NHMe2, dimethylamine)", "ωB97M-V": -0.51, "PBE0-D3(BJ)": -0.54, "r²SCAN-D4": -0.52, "B2GP-PLYP-D3(BJ)": -0.38}, {"member": "e⁻ + GeF4(NMe3) → GeF4⁻ + NMe3 (L = NMe3, trimethylamine)", "ωB97M-V": -0.5, "PBE0-D3(BJ)": -0.57, "r²SCAN-D4": -0.53, "B2GP-PLYP-D3(BJ)": -0.36}, {"member": "e⁻ + GeF4(py) → GeF4⁻ + pyridine (L = py, pyridine)", "ωB97M-V": -0.69, "PBE0-D3(BJ)": -0.7, "r²SCAN-D4": -0.68, "B2GP-PLYP-D3(BJ)": -0.55}, {"member": "e⁻ + GeF4(NCMe) → GeF4⁻ + MeCN (L = NCMe, acetonitrile)", "ωB97M-V": -1.17, "PBE0-D3(BJ)": -1.18, "r²SCAN-D4": -1.21, "B2GP-PLYP-D3(BJ)": -1.06}, {"member": "e⁻ + GeF4(OH2) → GeF4⁻ + H2O (L = OH2, aqua)", "ωB97M-V": -1.19, "PBE0-D3(BJ)": -1.22, "r²SCAN-D4": -1.21, "B2GP-PLYP-D3(BJ)": -1.11, "CCSD(T)": -0.98}, {"member": "e⁻ + GeF4(OMe2) → GeF4⁻ + Me2O (L = OMe2, dimethyl ether)", "ωB97M-V": -1.02, "PBE0-D3(BJ)": -1.1, "r²SCAN-D4": -1.06, "B2GP-PLYP-D3(BJ)": -0.91}, {"member": "e⁻ + GeF4(thf) → GeF4⁻ + THF (L = thf, tetrahydrofuran)", "ωB97M-V": -0.87, "PBE0-D3(BJ)": -0.96, "r²SCAN-D4": -0.91, "B2GP-PLYP-D3(BJ)": -0.75}, {"member": "e⁻ + GeF4(SMe2) → GeF4⁻ + Me2S (L = SMe2, dimethyl sulfide)", "ωB97M-V": -1.03, "PBE0-D3(BJ)": -0.98, "r²SCAN-D4": -0.97, "B2GP-PLYP-D3(BJ)": -0.91}], "agreement": {"margin": 0.05, "all methods": {"on_each_member's_sign": {"agree": 11, "disagree": 0}, "on_each_pair's_order": {"agree": 48, "disagree": 0, "too_close_to_tell": 7}}, "PBE0-D3(BJ) against ωB97M-V": {"on_each_member's_sign": {"agree": 11, "disagree": 0}, "on_each_pair's_order": {"agree": 48, "disagree": 0, "too_close_to_tell": 7}, "mean_difference": -0.00636, "mean_absolute_difference_as_percent_of_the_mean_size": 5.8, "mean_absolute_difference_in_changes_between_members_as_percent_of_their_mean_size": 21.4}, "r²SCAN-D4 against ωB97M-V": {"on_each_member's_sign": {"agree": 11, "disagree": 0}, "on_each_pair's_order": {"agree": 49, "disagree": 0, "too_close_to_tell": 6}, "mean_difference": 0.000909, "mean_absolute_difference_as_percent_of_the_mean_size": 3.8, "mean_absolute_difference_in_changes_between_members_as_percent_of_their_mean_size": 13.8}, "B2GP-PLYP-D3(BJ) against ωB97M-V": {"on_each_member's_sign": {"agree": 11, "disagree": 0}, "on_each_pair's_order": {"agree": 51, "disagree": 0, "too_close_to_tell": 4}, "mean_difference": 0.126, "mean_absolute_difference_as_percent_of_the_mean_size": 14.1, "mean_absolute_difference_in_changes_between_members_as_percent_of_their_mean_size": 8.2}, "CCSD(T) against ωB97M-V": {"on_each_member's_sign": {"agree": 3, "disagree": 0}, "on_each_pair's_order": {"agree": 3, "disagree": 0}, "mean_difference": 0.21, "mean_absolute_difference_as_percent_of_the_mean_size": 18.5, "mean_absolute_difference_in_changes_between_members_as_percent_of_their_mean_size": 3.1}}}]}